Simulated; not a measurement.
{"series": "Scattering at the faces of Al3Ti (D022), flat and bare", "what_changes": "the face", "about": "These values are gathered from the members' own records, and the series may have further members that aren't given here. A pair of members is compared in the methods that have both. The methods disagree on it if two put it in opposite orders, each by more than any stated margin, and it's otherwise too close to tell if one is within that margin. Signs are counted likewise. A percentage is null where the mean size is within the margin. Agreement between methods doesn't show that they're right.", "quantities": [{"quantity": "drift_lost", "methods_and_checks": ["Plane-wave PAW DFT in the DFT code gave the probabilities with which the face reflects each Bloch state at the Fermi level of a half-infinite crystal into each other one. Boltzmann's equation then gave what that costs a current along the face, with the crystal's own band velocities and one mean free path for all states. Nothing is fitted. Each face is flat, and was relaxed in r²SCAN in its smallest repeat. All methods share those structures. Faces and their endings were chosen by their geometry, and not by their energies. drift_lost is 0 for a face that keeps every electron's velocity along it, and 1 for a diffuse one, and it passes 1 where electrons are turned back. One minus it is the specularity that gives a thick film the same resistivity under Fuchs' boundary condition on this crystal's own Fermi surface. That isn't the one that the free-electron formula would fit, nor the share that keeps its wavevector. The added resistivity times the thickness is for one such face on a film that is much thicker than the mean free path, and doesn't depend on that path. Both are means over the current's directions in the face, unless one is named. A point defect's cross-section is the rise in drift_lost over the flat bare face's, times the area for each defect. The atoms are frozen. Left out are roughness on scales beyond the cell, any conduction by surface states or by a covering layer itself, collisions while an electron lingers at the face, and a thin film's own quantised bands. This method missed its lab check. The main method differed from 14 measured rises in resistivity of thin single-crystal films, of 6 elemental metals, by a factor of 1.8 on average (all too low), with a guessed roughness or cover and the other face diffuse. In the one magnet it was over fourfold too low. It differed from 12 measured effects of covering or roughening a face by a factor of 2.0 on average, and on differences between one metal's covers did hardly better than predicting none. Nearly all of those measurements are from one laboratory. No compound has a firm check. Earlier calculations of scattering at faces missed too. For adsorbates in eight small cells, a cutoff of 570 eV, a thicker slab and a denser self-consistent mesh each moved drift_lost by at most 1.5%, four times the summed k-points by at most 3% (but one bare face's by 7%), and a deeper and finer relaxation by at most 6%. Cells 1.5 times as wide moved it by at most 3% for four rough faces and by +13% for an oxidised one, and raised four lone adsorbates' cross-sections by 0 to 23%. A smearing of 0.2 eV can itself change a face's reflections. Quantum wave packets, in tight-binding models fitted to DFT, were run on wide unrelaxed films 4 to 10 nm thick, with a lifetime of 15 fs. Their rise over the bulk's resistivity was the following multiple of this model's for the same finite film: 1.07 to 1.4 for rough Cu(111) and Cu(100), 1.4 to 1.6 for rough Rh(111), 1.6 to 2.4 for rough Mo(100), 0.8 to 0.9 for flat Cu(111), 1.2 to 1.3 for flat Rh(111), and 1.6 to 1.9 for flat Mo(100). On flat Cu(100) they gave a rise of 2 to 4%, where this model gives under 0.5%."], "members": [{"member": "Al3Ti(001), ending in Al", "r²SCAN": 0.232, "PBEsol": 0.249, "LAK": 0.228}, {"member": "Al3Ti(001), ending in Al and Ti", "r²SCAN": 0.115, "PBEsol": 0.122, "LAK": 0.117}, {"member": "Al3Ti(101), ending in Al that lies 0.87 Å above the next layer, of Al (cut 1)", "r²SCAN": 0.36, "PBEsol": 0.353, "LAK": 0.357}, {"member": "Al3Ti(101), ending in Al that lies 0.87 Å above the next layer, of Ti", "r²SCAN": 0.446, "PBEsol": 0.434, "LAK": 0.44}, {"member": "Al3Ti(112)", "r²SCAN": 0.681, "PBEsol": 0.696, "LAK": 0.692}], "agreement": {"margin": 0.02, "all methods": {"on_each_member's_sign": {"agree": 5, "disagree": 0}, "on_each_pair's_order": {"agree": 10, "disagree": 0}}, "PBEsol against r²SCAN": {"on_each_member's_sign": {"agree": 5, "disagree": 0}, "on_each_pair's_order": {"agree": 10, "disagree": 0}, "mean_difference": 0.004, "mean_absolute_difference_as_percent_of_the_mean_size": 3.2, "mean_absolute_difference_in_changes_between_members_as_percent_of_their_mean_size": 5.9}, "LAK against r²SCAN": {"on_each_member's_sign": {"agree": 5, "disagree": 0}, "on_each_pair's_order": {"agree": 10, "disagree": 0}, "mean_difference": 0.0, "mean_absolute_difference_as_percent_of_the_mean_size": 1.4, "mean_absolute_difference_in_changes_between_members_as_percent_of_their_mean_size": 3.0}}}, {"quantity": "one face's added resistivity times the film's thickness, in µΩ cm nm", "methods_and_checks": ["Plane-wave PAW DFT in the DFT code gave the probabilities with which the face reflects each Bloch state at the Fermi level of a half-infinite crystal into each other one. Boltzmann's equation then gave what that costs a current along the face, with the crystal's own band velocities and one mean free path for all states. Nothing is fitted. Each face is flat, and was relaxed in r²SCAN in its smallest repeat. All methods share those structures. Faces and their endings were chosen by their geometry, and not by their energies. drift_lost is 0 for a face that keeps every electron's velocity along it, and 1 for a diffuse one, and it passes 1 where electrons are turned back. One minus it is the specularity that gives a thick film the same resistivity under Fuchs' boundary condition on this crystal's own Fermi surface. That isn't the one that the free-electron formula would fit, nor the share that keeps its wavevector. The added resistivity times the thickness is for one such face on a film that is much thicker than the mean free path, and doesn't depend on that path. Both are means over the current's directions in the face, unless one is named. A point defect's cross-section is the rise in drift_lost over the flat bare face's, times the area for each defect. The atoms are frozen. Left out are roughness on scales beyond the cell, any conduction by surface states or by a covering layer itself, collisions while an electron lingers at the face, and a thin film's own quantised bands. This method missed its lab check. The main method differed from 14 measured rises in resistivity of thin single-crystal films, of 6 elemental metals, by a factor of 1.8 on average (all too low), with a guessed roughness or cover and the other face diffuse. In the one magnet it was over fourfold too low. It differed from 12 measured effects of covering or roughening a face by a factor of 2.0 on average, and on differences between one metal's covers did hardly better than predicting none. Nearly all of those measurements are from one laboratory. No compound has a firm check. Earlier calculations of scattering at faces missed too. For adsorbates in eight small cells, a cutoff of 570 eV, a thicker slab and a denser self-consistent mesh each moved drift_lost by at most 1.5%, four times the summed k-points by at most 3% (but one bare face's by 7%), and a deeper and finer relaxation by at most 6%. Cells 1.5 times as wide moved it by at most 3% for four rough faces and by +13% for an oxidised one, and raised four lone adsorbates' cross-sections by 0 to 23%. A smearing of 0.2 eV can itself change a face's reflections. Quantum wave packets, in tight-binding models fitted to DFT, were run on wide unrelaxed films 4 to 10 nm thick, with a lifetime of 15 fs. Their rise over the bulk's resistivity was the following multiple of this model's for the same finite film: 1.07 to 1.4 for rough Cu(111) and Cu(100), 1.4 to 1.6 for rough Rh(111), 1.6 to 2.4 for rough Mo(100), 0.8 to 0.9 for flat Cu(111), 1.2 to 1.3 for flat Rh(111), and 1.6 to 1.9 for flat Mo(100). On flat Cu(100) they gave a rise of 2 to 4%, where this model gives under 0.5%."], "members": [{"member": "Al3Ti(001), ending in Al", "r²SCAN": 5.57, "PBEsol": 6.07, "LAK": 5.46}, {"member": "Al3Ti(001), ending in Al and Ti", "r²SCAN": 2.76, "PBEsol": 2.98, "LAK": 2.8}, {"member": "Al3Ti(101), ending in Al that lies 0.87 Å above the next layer, of Al (cut 1)", "r²SCAN": 10.89, "PBEsol": 10.78, "LAK": 10.74}, {"member": "Al3Ti(101), ending in Al that lies 0.87 Å above the next layer, of Ti", "r²SCAN": 13.52, "PBEsol": 13.27, "LAK": 13.26}, {"member": "Al3Ti(112)", "r²SCAN": 17.2, "PBEsol": 17.56, "LAK": 17.49}], "agreement": {"margin": 0.3, "all methods": {"on_each_member's_sign": {"agree": 5, "disagree": 0}, "on_each_pair's_order": {"agree": 10, "disagree": 0}}, "PBEsol against r²SCAN": {"on_each_member's_sign": {"agree": 5, "disagree": 0}, "on_each_pair's_order": {"agree": 10, "disagree": 0}, "mean_difference": 0.144, "mean_absolute_difference_as_percent_of_the_mean_size": 2.9, "mean_absolute_difference_in_changes_between_members_as_percent_of_their_mean_size": 5.3}, "LAK against r²SCAN": {"on_each_member's_sign": {"agree": 5, "disagree": 0}, "on_each_pair's_order": {"agree": 10, "disagree": 0}, "mean_difference": -0.038, "mean_absolute_difference_as_percent_of_the_mean_size": 1.7, "mean_absolute_difference_in_changes_between_members_as_percent_of_their_mean_size": 3.5}}}]}